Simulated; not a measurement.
{"formula": "Sr2Au8Bi", "space_group": "C2/m", "property": "relaxed structure and formation energy", "method": {"name": "r²SCAN", "program": "dft", "known_error": "On alloys and other crystals with few anions or none in our tests, it missed measured formation enthalpies by 0.05 eV per atom and volumes by 1.5% on average. Its competing phases and elements may have used any of our builds. Put on one zero, their energies agreed within 0.13 meV per atom in nine of ten, but about one magnetic run in fifty ended in another state."}, "notes": ["A learned potential took the relaxation's first steps, and DFT finished it. No distortion of lower symmetry was looked for, except any that an order of spins or orbitals brings, so the crystal may be unstable against one.", "The values with spin–orbit coupling rest on a further run, with no atom moved. All the others leave it out. In our tests on four compounds of Pb, formation energies lay 0.12 eV per atom below measured enthalpies on average without the coupling, and 0.03 below with it.", "The hull is built from a list of measured and predicted phases of these elements, in the same method. Most of those were relaxed by a learned potential and then loosely by DFT, which in a few left the potential's cell as it was.", "In our tests the cohesive energies of 22 transition metals missed by 0.4 eV per atom on average, and a compound carries its elements' errors in proportion.", "Without spin–orbit coupling, which lowers free atoms of Tl, Pb, Bi and Po, the cohesive energy is too high.", "The states at the Fermi level are averaged over about 0.1 eV.", "A label such as Au1 counts that element's sites, in the structure's order.", "The formation energy is relative to fcc Sr (ferromagnetic in r²SCAN, unlike the real metal; the moments lower that metal by about 8 meV per Sr atom), fcc Au and rhombohedral Bi.", "Our list of phases has no other structure of this formula, so none was compared."], "structure": {"cell": {"a": 5.7, "b": 18.46, "c": 5.427, "beta": 120.49}, "sites": [["Sr", "4g", 0, 0.1569, 0], ["Au", "4h", 0, 0.2469, 0.5], ["Au", "4i", 0.302, 0, 0.1802], ["Au", "8j", 0.1353, 0.3733, 0.3042], ["Bi", "2c", 0, 0, 0.5]], "relaxed_in": "r²SCAN", "before_relaxation": {"source": "a calculated one from the Alexandria database", "space_group": "C2/m", "cell": {"a": 5.656, "b": 19.024, "c": 5.366, "beta": 118.79}, "sites": [["Sr", "4g", 0, 0.1547, 0], ["Au", "4h", 0, 0.2463, 0.5], ["Au", "4i", 0.3143, 0, 0.1615], ["Au", "8j", 0.1367, 0.3737, 0.3106], ["Bi", "2c", 0, 0, 0.5]]}}, "values": {"formation_energy_eV_per_atom": -0.428, "energy_above_hull_meV_per_atom": 83, "cohesive_energy_eV_per_atom": 3.45, "band_gap_eV": 0.0, "states_at_fermi_level_per_eV_per_atom": 0.31, "unenhanced_sommerfeld_coefficient_mJ_per_K2_per_mol_of_atoms": 0.73, "density_g_per_cm3": 13.23, "volume_Å3_per_atom": 22.37, "magnetic_order": "none", "formation_energy_with_spin_orbit_eV_per_atom": -0.401, "band_gap_with_spin_orbit_eV": 0.0, "states_at_fermi_level_with_spin_orbit_per_eV_per_atom": 0.31, "dimensions_of_bonding": 3, "is_polar": false, "nearest_neighbours_Å": {"Au–Au": 2.83, "Au–Bi": 2.95, "Sr–Au": 3.18}, "neighbours": {"Sr": "12 Au at 3.18 to 3.31 Å", "Au1": "6 Au (2 at 2.83 and 4 at 2.85 Å) and 4 Sr (2 at 3.18 and 2 at 3.28 Å)", "Au2": "4 Au (2 at 2.87, 1 at 2.97 and 1 at 3.03 Å), 3 Bi (1 at 3.00, 1 at 3.18 and 1 at 3.44 Å) and 2 Sr at 3.26 Å", "Au3": "5 Au at 2.83 to 3.20 Å, 1 Bi at 2.95 Å and 3 Sr (1 at 3.18, 1 at 3.29 and 1 at 3.31 Å)", "Bi": "10 Au at 2.95 to 3.44 Å"}, "shortest_distances_of_other_pairs_Å": {"Sr–Bi": 3.97}, "lowest_mixture_of_other_formulas": [{"formula": "SrAu5", "space_group": "P6/mmm", "share_of_atoms": 0.818, "formation_energy_eV_per_atom": -0.482, "structure_is_from": "the Materials Project"}, {"formula": "SrAuBi", "space_group": "P6_3/mmc", "share_of_atoms": 0.136, "formation_energy_eV_per_atom": -0.846}, {"formula": "Bi", "share_of_atoms": 0.045}], "energy_above_that_mixture_meV_per_atom": 83}, "notes_on_the_results": {"notes": ["No lower state came from starting with parallel spins."]}, "run_times": {"relaxation_and_ground_state": ["The learned potential PET-MAD, first guess at the structure, which DFT may not use (11 atoms): 13 s on 4 vCPUs (Intel Xeon).", "r²SCAN single point, 2 runs (11 atoms): 33 s (48 k-points, spin-polarised) and 34 s (135 k-points, light settings) on 4 vCPUs (Intel Xeon).", "r²SCAN single point, 3 runs (11 atoms): from 8 s (384 k-points) to 13 s (135 k-points, spin-polarised, light settings) on 16 vCPUs, summing to 31 s.", "r²SCAN relaxation, 2 runs (11 atoms): 24 s (384 k-points, 4 steps) and 40 s (189 k-points, 9 steps) on 16 vCPUs (Intel Xeon).", "r²SCAN single point with band energies (11 atoms, 216 k-points, bands at 274 k-points): 64 s on 16 vCPUs (AMD EPYC).", "r²SCAN single point with density of states (11 atoms, 81 k-points, 648-point k-mesh for the density of states): 38 s on 16 vCPUs (Intel Xeon).", "r²SCAN+SOC single point with density of states (11 atoms, 81 k-points, 648-point k-mesh for the density of states): 81 s on 16 vCPUs (Intel Xeon).", "Together these used 79 vCPU-minutes."]}}